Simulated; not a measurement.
{"formula": "VNi4Ir", "space_group": "Cmcm", "property": "a calculation that gave no result", "of": {"calculation": "magnetocrystalline anisotropy", "settings": {"functional": "r2SCAN", "self-consistent": false}}, "method": {"name": "magnetocrystalline anisotropy, for the crystal as relaxed in r²SCAN", "program": "dft"}, "caution": "The crystal's structure or ground state is in some doubt; see the notes after the results.", "structure": {"cell": {"a": 4.915, "b": 13.95, "c": 4.008}, "sites": [["V", "4c", 0, 0.1236, 0.25], ["Ni", "8g", 0.2487, 0.4586, 0.25], ["Ni", "8g", 0.2498, 0.2923, 0.25], ["Ir", "4c", 0, 0.6255, 0.25]], "relaxed_in": "r²SCAN", "starting_structure": "a calculated one from the Alexandria database"}, "ground_state": {"method": "r²SCAN", "program": "dft", "energy_above_hull_meV_per_atom": 73, "magnetic_order": "ferrimagnetic", "kind_of_order_is_decided_in_this_method": false}, "notes_on_the_results": {"notes": ["The anisotropy is not settled, since the finest k-mesh gives K = 3.52 MJ/m³, but only to within about 1.83. Spin–orbit coupling is added to the collinear state by second variation. In r²SCAN the spin moments within atomic spheres are V −0.44, Ni1 0.28, Ni2 0.34, Ir 0.24 μB. The net spin moment gives μ₀M = 0.14 T. The magnetic atoms are taken to be those of V, Ni1, Ni2 and Ir. The finest k-mesh has 7,776 points, with 85 empty bands and a smearing of 0.1 eV.", "The remaining notes are on the crystal's structure and ground state.", "The magnetic order is undecided, since the lowest states are too close to rank with confidence. DFT often gives a metal weak moments that the real one lacks, so this one's may not be real."]}, "run_times": {"this_calculation": ["r²SCAN single point with force-theorem magnetic anisotropy, 3 runs (12 atoms, 288 k-points, spin-polarised): from 60 s to 5.2 min (2,304-point k-mesh for the non-self-consistent bands) on 16 vCPUs, summing to 9.4 min.", "pymatgen, Ewald sums of magnetic dipoles: 1 s on 4 vCPUs (AMD EPYC).", "Together these used 2.5 vCPU-hours."]}}